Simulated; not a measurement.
{"material": "amorphous Ge₁₁Sb₁₀Te₇₉", "family": "selector and phase-change alloys", "design": {"base": "Te", "second": "Ge", "second_percent": 11, "third": "Sb", "third_percent": 10, "fourth": null, "fourth_percent": 0}, "nominal_atomic_percent": {"Ge": 11.0, "Sb": 10.0, "Te": 79.0}, "method": "A learned potential (a NEP) cooled 6 melts of about 100 atoms (starting temperature 1200 K) at 0.7 K/ps, under 0.3 GPa, and another, PET-MAD, annealed them. r²SCAN+rVV10 then relaxed each glass's atoms and volume at 0 K. The melts were cooled under a load, which was chosen to bring six trial glasses near their measured densities. So fast a quench leaves more disorder than a real glass has, and the composition may really crystallise or unmix. VASP then calculated the cells in r²SCAN+rVV10 at one k-point, without spin. A cell counts as relaxed if no force is over 0.15 eV/Å. A learned potential proposes how the ions follow a strain or a field, and directions in which it slides are pinned. That can leave one cell's modulus a fifth too high. The moduli are Voigt's averages, an upper bound. Neighbours are counted within 0.4 Å of the sum of their covalent radii but not across four-membered rings, and their means are over the atoms. The mean bond length averages each kind of bond's median. The formation energy is from the elements' crystals and molecules, whose runs had their own cutoff and k-meshes, with no correction. The electrons' responses are plain r²SCAN's. The spectrum is of independent electrons on a finer mesh, with the empty bands raised by HSE06's shift. Tauc's line is fitted where α is 100,000 to 400,000 per cm. The index is at 1550 nm, from that spectrum alone. The index leaves out the defects' absorption, below the Tauc gap or under 0.25 eV in r²SCAN. A nearly gapless cell's index can be a fifth from the others'.", "check_against_measurements": {"summary": "Against measurements on chalcogenide films and glasses, this method's mean error, and its root-mean-square error in a change, were: density 3% low and 4% (32 cases, and 1 with no value); Young's modulus 14% low and 20% (32 cases); index 7% high and 11% (18 cases); dielectric constant κ 4% high and 24% (8 cases, and 2 with no value); Tauc gap 22% low and 29% (27 cases). Over amorphous materials of all sorts, they were 1% high and 2% for 50 bond lengths, and 1% high and 13% for 53 coordination numbers. Between like materials the Tauc gap did no better than predicting no change. There were too few cases to judge dielectric constant κ. No formation energy or thermal conductivity was compared.", "properties": {"density": {"bar": "met", "least_change_taken_as_resolved": "10%"}, "Young's modulus": {"bar": "missed, with an error in a change of 20%, against a bar of 13% and 44% for predicting no change", "least_change_taken_as_resolved": "22%"}, "refractive index": {"bar": "missed, with an error in a change of 11%, against a bar of 3.5% and 22% for predicting no change", "least_change_taken_as_resolved": "13%"}, "mean bond length": {"bar": "missed, with an error in a change of 2.7% among films, against a bar of 2% and 22% for predicting no change", "least_change_taken_as_resolved": "4%"}, "mean coordination number": {"bar": "missed, with an error in a change of 13% (15% among films), against a bar of 10% and 69% for predicting no change", "least_change_taken_as_resolved": "17%"}}, "failed": {"Tauc gap, between like materials": "an error in a change of 29%, against a bar of 9% and 24% for predicting no change"}}, "remarks": ["Tauc's line is fitted to the cells' mean r²SCAN spectrum of independent electrons, raised by that much, where α is 100,000 to 400,000 cm⁻¹."], "density_g_per_cm3": {"mean": 5.655, "standard_error": 0.033, "cells": 6}, "youngs_modulus_gpa": {"mean": 20.052, "standard_error": 0.89, "cells": 6}, "refractive_index": {"mean": 4.692, "standard_error": 0.076, "cells": 4}, "tauc_gap_ev": {"mean": 0.47, "standard_error": 0.308, "cells": 4}, "mean_coordination": {"mean": 2.51, "standard_error": 0.024, "cells": 6}, "mean_bond_length_angstrom": {"mean": 2.791, "standard_error": 0.005, "cells": 6}, "formation_energy_ev_per_atom": {"mean": 0.072, "standard_error": 0.001, "cells": 6}, "reuss_lower_bound_on_youngs_modulus_gpa": 17.665, "neighbours": {"Ge": {"Ge": {"number": 0.03, "median_distance_angstrom": 2.573}, "Te": {"number": 3.848, "median_distance_angstrom": 2.638}}, "Sb": {"Sb": {"number": 0.033, "median_distance_angstrom": 2.96}, "Te": {"number": 3.367, "median_distance_angstrom": 2.901}}, "Te": {"Ge": {"number": 0.536, "median_distance_angstrom": 2.638}, "Sb": {"number": 0.426, "median_distance_angstrom": 2.901}, "Te": {"number": 1.245, "median_distance_angstrom": 2.847}}}, "spectrum": {"note": "Near and below the gap it includes the defect states that so fast a quench leaves.", "photon_energy_ev": [0.5, 1.0, 1.5, 2.0, 2.5, 3.0, 3.5], "epsilon_2": [17.83, 10.378, 15.736, 19.652, 19.708, 16.572, 12.983]}, "notes_on_the_results": {"remarks": ["Cell 1 gave no response to a field. Its gap in r²SCAN is under 0.25 eV, which is too narrow for a finite field.", "Cell 2 gave no response to a field. Its gap in r²SCAN is under 0.25 eV, which is too narrow for a finite field.", "Cell 3 gave no response to a field. Its gap in r²SCAN is under 0.25 eV, which is too narrow for a finite field.", "Cell 4 gave no response to a field. The electrons didn't reach self-consistency.", "HSE06's highest filled and lowest empty levels at Γ, which may be a defect's, lie 0.32, 0.27, 0.36, 0.82 eV apart in the cells. It puts the six levels on each side of the gap 0.25 eV further apart, on average, than r²SCAN does.", "The cells' own indices are 4.679, 4.544, 4.908, 4.694, and those cells' mean density is 5.654 g/cm³.", "These cells' mean spectrum absorbs at the index's wavelength (α is about 80,000 cm⁻¹), so that figure is the real part."]}, "run_times": ["melt and quench on a learned NEP in LAMMPS, and an anneal on PET-MAD-S 1.6, 6 runs (100 atoms): 1,006 to 1,408 s each on 4 vCPUs (AMD EPYC).", "r²SCAN+rVV10 relaxation in VASP, 6 runs (100 atoms): 868 to 1,524 s each on 16 vCPUs (AMD EPYC, Intel Xeon).", "a step, with no result, 4 runs: 128 to 16,568 s each on 16 vCPUs (AMD EPYC, Intel Xeon).", "r²SCAN+rVV10 elastic constants in VASP, 6 runs (100 atoms): 943 to 2,086 s each on 16 vCPUs (AMD EPYC, Intel Xeon).", "HSE06 levels in VASP, 4 runs (100 atoms): 236 to 271 s each on 16 vCPUs (AMD EPYC, Intel Xeon).", "r²SCAN optical spectrum in VASP, 4 runs (100 atoms): 619 to 1,016 s each on 16 vCPUs (AMD EPYC)."]}